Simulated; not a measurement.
{"formula": "Mn2Co2Al7", "space_group": "C2/m", "property": "dilute substitutional solute", "of": {"solute": "Sn"}, "method": {"name": "r²SCAN supercell, relaxed in a fixed cell and corrected for its strain", "program": "dft", "known_error": "In pure non-magnetic metals, plain r²SCAN missed 22 measured heats of solution by 0.13 eV on average and up to 0.5, 32 changes of volume by 0.6 Å³ and up to 3.8, with transition metals' the worst, and 18 bindings with a vacancy by 0.07 eV and up to 0.2, and all three heats at saturation were 0.3 to 0.7 eV too high; no compound was checked; no magnet was checked in this functional."}, "notes": ["One atom of Sn took the place of one of Al or Co or Mn in an antiferromagnetic supercell of 66 atoms that repeats every 9.9 Å, and the atoms were relaxed in the fixed cell. Each of five unlike sites was calculated.", "An element's sites are numbered in the order in which the structure lists them.", "The remaining notes are on the crystal's structure and ground state.", "r²SCAN puts the magnetic metals Cr, Fe and Co too low in energy beside many of their compounds, so one that has been made can seem unstable, most of all where that element is among its competing phases.", "r²SCAN can give a metal moments that are too large, or that the real one lacks, and can choose the wrong order."], "caution": "The crystal's structure or ground state is in some doubt; see the notes after the results.", "values": {"replaces": "Al", "site": ["Al", "8j", 0.2121, 0.3004, 0.6938], "heat_of_solution_from_its_element_eV": 0.82, "chemical_potential_of_the_replaced_atom_for_that_heat_from_its_element_eV": -0.24, "heat_of_solution_at_saturation_eV": 0.82, "change_of_volume_Å3_per_solute_atom": 6.9}, "structure": {"cell": {"a": 6.356, "b": 7.558, "c": 6.446, "beta": 104.35}, "sites": [["Mn", "4i", 0.39, 0, 0.6539], ["Co", "4g", 0, 0.2998, 0], ["Al", "2c", 0, 0, 0.5], ["Al", "4i", 0.1806, 0, 0.94], ["Al", "8j", 0.2121, 0.3004, 0.6938]], "relaxed_in": "r²SCAN", "starting_structure": "a calculated one from the Alexandria database"}, "ground_state": {"method": "r²SCAN", "program": "dft", "energy_above_hull_meV_per_atom": 78, "magnetic_order": "antiferromagnetic"}, "notes_on_the_results": {"notes": ["Its heat of solution on Al3 is 0.82 eV, counted from grey Sn (space group Fd-3m). By these energies the host lies above a mixture of other phases, and so can't grow in equilibrium. The conditions that those would set stand in for its growth, and of them the one that favours the solute most is taken, with a chemical potential, counted from the element at 0 K, of −0.24 eV for Al, in equilibrium with solid Co₂Al₅ from the Materials Project and solid CoAl from the Materials Project. The heat would be 0.95 eV on Al1, 0.98 eV on Al2, 1.12 eV on Co and 2.29 eV on Mn, in the growth that favours each. So those differences needn't be site preferences. The Sn prefers the site of Al3 to that of Co by 0.50 eV where the host is grown poorest in Al, and the site of Al3 to that of Co by 0.23 eV where it is poorest in Co or Mn. None of the compounds of Sn that were calculated would form first in that growth, so the heat at saturation is the same. The higher the heat at saturation, the less dissolves. The host lies 78 meV per atom above its competing phases of other formulas, and is taken as level with them for the chemical potentials, which is a convention: setting them by the host and some of those phases could move a heat by many times that much. r²SCAN puts grey tin about 0.1 eV too low beside the metal, which raises a heat that is counted from it.", "With the Sn on Al3, relaxing moves the nearest atoms: 2 Co by 0.06 Å outwards on average; 3 Mn by 0.04 Å outwards on average; 5 Al by 0.08 Å outwards on average. The Sn stays on the site, and as nearest neighbours has 2 Co at 2.52 to 2.70 Å, 3 Mn at 2.56 to 2.67 Å and 5 Al at 2.82 to 2.95 Å. By the cell's stress and the host's bulk modulus, each atom of Sn would swell the crystal by 6.9 Å³, or 51% of a mean atom's volume. For the fixed cell's strain, 0.01 eV has been taken off its energy there. The Sn has next to no moment.", "On Al1 the Sn would change the volume by +7.9 Å³, and has 2 Mn at 2.51 Å and 10 Al at 2.86 to 2.97 Å. On Al2 it would change the volume by +7.2 Å³, and has 4 Co at 2.59 to 2.65 Å, 1 Mn at 2.62 Å and 6 Al at 2.67 to 2.90 Å. On Co it would change the volume by +13.6 Å³, and has 2 Mn at 2.65 Å, 8 Al at 2.72 to 2.83 Å and 1 Co at 2.92 Å. On Mn it would change the volume by +11.0 Å³, and has 2 Co at 2.60 Å, 1 Mn at 2.62 Å and 8 Al at 2.66 to 2.89 Å.", "No site between the atoms was calculated. Each cell was relaxed again after the Sn had been pushed 0.3 Å off its place, so that no symmetry could hold it. That gained no more than 0.02 eV. A lower form may still have been missed. Zero-point motion and the entropy of vibrations are left out.", "The remaining notes are on the crystal's structure and ground state.", "Against the structure on which the magnetic orders were first compared, the lowest one's relaxation strains the crystal by up to 2.0% and shifts atoms by up to 0.05 Å."]}, "run_times": {"this_property": ["Choice of a supercell: 2 s on 16 vCPUs (AMD EPYC).", "r²SCAN single point (22 atoms, 540 k-points, spin-polarised): 8 s on one H100 GPU.", "r²SCAN single point, 7 runs (spin-polarised): from 1.9 min (22 atoms, 540 k-points) to 13 min (66 atoms, 180 k-points) on 16 vCPUs, summing to 50 min.", "r²SCAN relaxation in a fixed cell, 15 runs (66 atoms, 3×3×3 k-mesh, spin-polarised): from 71 s (4 steps) to 5.8 min (6 steps) on 16 vCPUs, summing to 47 min.", "Together these used 26 vCPU-hours and 8 s of an H100.", "Its runs, timed or not, include those on the perfect crystal, but not any shared ones behind its elements' energies and its competing phases."]}}